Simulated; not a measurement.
{"formula": "Ba3Si4P6", "space_group": "P2_1/m", "property": "point defect", "of": {"defect": "C on P's site", "site": ["P", "4f", 0.2936, 0.0023, 0.1822]}, "method": {"name": "HSE06 supercell at one k-point, with the atoms held where r²SCAN left them after a search in PBEsol, and corrected for its size", "program": "VASP 6.6.1, with our DFT code for the band gap and the permittivities, and pydefect 0.10.1 for the correction", "known_error": "Only two deep acceptors' levels were checked, which were 0.06 and 0.13 eV deeper than measured."}, "notes": ["Only the nearest neighbours are listed, so longer bonds may be left out."], "structure": {"cell": {"a": 7.548, "b": 7.334, "c": 11.597, "beta": 99.36}, "sites": [["Ba", "2e", 0.0016, 0.25, 0.0062], ["Ba", "2e", 0.4124, 0.25, 0.6481], ["Ba", "2e", 0.9083, 0.25, 0.6371], ["Si", "2e", 0.3228, 0.25, 0.2974], ["Si", "2e", 0.8261, 0.25, 0.2974], ["Si", "4f", 0.4773, 0.5785, 0.9097], ["P", "2e", 0.1036, 0.25, 0.413], ["P", "2e", 0.6031, 0.25, 0.4133], ["P", "4f", 0.2024, 0.5022, 0.8178], ["P", "4f", 0.2936, 0.0023, 0.1822]], "relaxed_in": "r²SCAN", "starting_structure": "a measured one from the Crystallography Open Database"}, "values": {"host_band_gap_eV": 1.08, "stable_charges": [1, -1], "transition_levels": [{"charges": "+1/-1", "above_valence_band_eV": 0.6, "below_conduction_band_eV": 0.48}]}, "ground_state": {"method": "r²SCAN", "program": "our DFT code", "energy_above_hull_meV_per_atom": 0, "magnetic_order": "none"}, "notes_on_the_results": {"notes": ["Charges from +1 to −1 were calculated, in a supercell of 52 atoms whose images lie 10.5 Å apart. There, at one mean-value k-point, away from Γ, VASP relaxed twelve defect structures with PBEsol, and then, with r²SCAN, the best at each charge that the defect held. A relaxation stops, often at its first step in the second functional, once it is predicted to gain under 4 meV more in the first or 8 meV in the second, and that gain is counted. One that runs out of steps may have up to 50 meV left. The size correction (after Kumagai and Oba) uses a static permittivity of 15 to 92 by axis. Of three sites it is on the one that is lowest at a charge of −1, by 0.05 and 0.32 eV in PBEsol. Its other charges were started only there, and on another site its levels may differ. Of the four sites that P has, only three were calculated.", "VASP then ran HSE06 on four of the defect's structures and on the perfect cell, with the atoms held. Those are the states that were stable in r²SCAN or might become so, and the hybrid hasn't tested any other charge. The valence-band top is the perfect cell's highest level, moved by r²SCAN's step from its k-point to the true top, and the gap of 1.1 eV is HSE06's by our DFT code.", "As the Fermi level rises through the gap, the defect's charge goes from +1 to −1. (+1/−1) lies 0.60 eV above the valence-band top and 0.48 eV below the conduction-band bottom. It takes more than one electron at once (negative U), and there the charge 0 lies 0.32 eV higher.", "Counting from the valence-band top, the study from r²SCAN's energies, in the same gap, has (+1/−1) at 0.53 eV.", "At a charge of −1, it has 2 Si at 1.83 Å, where P had 2 Si at 2.24 Å. At a charge of +1, it has 2 Si at 1.85 to 1.92 Å and 1 P at 1.92 Å, where P had 2 Si at 2.24 Å, and lies 1.3 Å off the site, and one P atom has moved 0.7 Å towards the defect's site.", "The remaining notes are on the crystal's structure and ground state.", "At its size, the gap in r²SCAN is typically 20 to 40% too narrow, by our tests, and can be under half the real one."]}, "run_times": {"this_property": ["Our DFT code, r²SCAN single point (26 atoms, 18 k-points): 10 s on 4 vCPUs (Intel Xeon 6975P-C).", "Our DFT code, HSE06 single point with band energies (26 atoms, 24 k-points, bands at 1 k-point): 2.7 min on 32 vCPUs (Intel Xeon).", "Our DFT code, r²SCAN single point with band energies (26 atoms, 32 k-points, bands at 4 k-points): 23 s on 4 vCPUs (Intel Xeon Platinum 8488C).", "Our DFT code, r²SCAN DFPT Γ-point phonons, permittivity and Born charges with their ground state (26 atoms, 60 k-points, further k-points of its own for the field's response): 5.7 min on 16 vCPUs (AMD EPYC).", "Our DFT code, r²SCAN DFPT Γ-point phonons with their ground state (26 atoms, 224 k-points): 13 s on one H100 GPU.", "pydefect, finite-size charge corrections, 29 runs: 2 to 6 s each on 4 vCPUs (AMD EPYC), summing to 1.7 min.", "Its runs, timed or not, include those on the perfect crystal, and the semilocal search for the defect's structures."]}}